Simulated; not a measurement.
{"formula": "Y2PtGa8", "space_group": "P4/mmm", "property": "optical response and colour of a metal", "method": {"name": "r²SCAN", "program": "dft", "known_error": "In our tests on 21 metals, its reflectance near 633 nm missed the measured one by 4 percentage points in the median, but by 19 to 28 in copper, TiN and AuAl₂, and in an earlier test by 38 in VN."}, "notes": ["The spectrum is that of independent particles, without local fields or spin–orbit coupling. The free electrons' damping isn't calculated, but taken as 0.1 eV. The transitions between bands are smeared by 0.1 eV, and their lifetimes, which would smooth peaks and dips, are left out.", "A reflectance is a flat surface's at normal incidence, and the colour is that of its mirror reflection in daylight. They and ε are means over polarisations. The film is free-standing and has that mean ε, and the sunlight is AM1.5G. The sphere is far smaller than the wavelength, and a value for a range is a mean over photon energy. The dip is the lowest clear local minimum from 390 to 750 nm, and its place is only rough.", "The lowest plasmon is taken as the first energy at which ε₁ rises through zero with an ε₂ under 2, or under 5 if that zero is sharp. The strongest peak of energy loss can lie far higher. Over 8 eV ε₁ often grazes zero, so the plasmon can be many eV wide, and another zero could have counted. Its energy hasn't been tested against measurement."], "values": {"unscreened_plasma_energy_of_free_electrons_eV": 5.34, "least_unscreened_plasma_energy_over_polarisations_eV": 3.71, "polarisation_of_plasmon_and_onset": "across c", "lowest_plasmon_eV": 14.17, "interband_onset_eV": null, "reflectance_percent": {"450 nm": 66, "550 nm": 63, "633 nm": 63, "650 nm": 64}, "permittivity_at_633_nm": {"ε1": -7.2, "ε2": 24}, "dip_in_reflectance": {"wavelength_nm": 610, "reflectance_percent": 61}, "interband_ε2": {"0.5 eV": 72, "0.75 eV": 46, "1 eV": 37, "1.25 eV": 35, "1.5 eV": 31, "2 eV": 24, "3 eV": 15, "5 eV": 7.5}, "plasmonic_quality_−ε1/ε2_at_633_nm": 0.3, "colour_CIELAB": {"L*": 83, "a*": 1, "b*": -2, "C*": 2}, "sunlight_absorbed_by_an_opaque_piece_percent": 32, "daylight_through_a_10_nm_film_percent": 17, "width_of_hyperbolic_range_eV": 0.0, "absorption_of_a_small_sphere_in_water_um2_per_um3": {"400 to 700 nm": 12, "700 to 1350 nm": 4.0}, "mean_interband_ε2_from_800_to_2500_nm": 42}, "structure": {"cell": {"a": 4.314, "c": 11.045}, "sites": [["Y", "2g", 0, 0, 0.3108], ["Pt", "1a", 0, 0, 0], ["Ga", "2e", 0, 0.5, 0.5], ["Ga", "2h", 0.5, 0.5, 0.3029], ["Ga", "4i", 0, 0.5, 0.126]], "relaxed_in": "r²SCAN", "starting_structure": "a calculated one from the Alexandria database"}, "ground_state": {"method": "r²SCAN", "program": "dft", "energy_above_hull_meV_per_atom": 34, "magnetic_order": "none"}, "notes_on_the_results": {"notes": ["The free electrons' plasma energy is 5.34 eV (6.0 across c and 3.7 along c). The plasmon is given for light polarised across c, where the crystal conducts best. With the transitions between bands, the lowest plasmon lies at 14.17 eV, where that polarisation's ε₁ rises through zero and ε₂, with the free electrons' part, is 0.37.", "For light polarised across c, the ε₂ of the transitions between bands is already over 1 at 0.3 eV, the lowest energy that is looked at, so no onset is given. A clear window, in which it stays under 1 just above the plasmon, is looked for only where the plasmon lies under 5 eV.", "At 633 nm, depending on the polarisation, it reflects 65% across c and 58% along c, a contrast of 7 points.", "The absorption of a small sphere of it in water has no strong, clear peak between 0.5 and 5 eV, but rises to 72 μm² per μm³ by 5 eV. The sphere's plasmon needs ε₁ near −3.5 and a small ε₂.", "From 0.94 eV to 1.32 eV, ε₁ is negative for one polarisation and positive for another, and that is the widest of several such stretches. But to count as hyperbolic it has to be larger in size than ε₂ in both, and no such range is 0.05 eV wide. Within that stretch it comes nearest at 1.08 eV, where ε is −25 + 35i across c and 8.0 + 47i along c."]}, "run_times": {"this_property": ["r²SCAN single point with independent-particle optics (11 atoms, 294 k-points, 147-point k-mesh for the optics, 149 bands, k·p interpolation between the k-points): 82 s on 4 vCPUs (AMD EPYC)."]}}